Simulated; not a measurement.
{"formula": "Ag6W3O8(TeO3)4", "space_group": "C2/c", "property": "point defect", "of": {"defect": "W vacancy", "site_is_one_of": [["W", "4e", 0, 0.5645, 0.25], ["W", "8f", 0.1648, 0.3074, 0.344]]}, "method": {"name": "DD-RSH-CAM supercell at one k-point, with the atoms held where r²SCAN left them after a search in PBEsol, and corrected for its size", "program": "VASP 6.6.1, with our DFT code for the band gap and the permittivities, and pydefect 0.10.1 for the correction"}, "notes": ["Charges from +2 to −6 were calculated, in a supercell of 132 atoms whose images lie 11.7 Å apart. There, at one mean-value k-point, away from Γ, VASP relaxed 75 defect structures with PBEsol, and then, with r²SCAN, the best at each charge that the defect held. A relaxation stops, often at its first step in the second functional, once it is predicted to gain under 4 meV more in the first or 8 meV in the second, and that gain is counted. One that runs out of steps may have up to 50 meV left. The size correction (after Kumagai and Oba) uses a static permittivity of 17 to 28 by axis.", "Each charge's spin was chosen at a k-point that splits degenerate levels, and in PBEsol unless another came close there, so a higher one may be the true one. Only the nearest neighbours are listed, so longer bonds may be left out.", "The remaining notes are on the crystal's structure and ground state.", "r²SCAN puts Cu's and Ag's filled d levels too high, so such a compound's gap is typically 0.8 to 1.5 eV too narrow, and can close.", "With spin–orbit coupling a gap in r²SCAN is usually too narrow, so it needn't be nearer the real one than the gap without."], "caution": "Some of these results are doubtful; see the notes after them.", "values": {"host_band_gap_eV": 4.98, "stable_charges": null, "transition_levels": [{"charges": "+1/-2", "above_valence_band_eV": null, "below_conduction_band_eV": null}, {"charges": "-2/-6", "above_valence_band_eV": null, "below_conduction_band_eV": null}]}, "structure": {"cell": {"a": 29.822, "b": 6.733, "c": 9.532, "beta": 91.77}, "sites": [["Ag", "8f", 0.0289, 0.1014, 0.4054], ["Ag", "8f", 0.1062, 0.15, 0.7025], ["Ag", "8f", 0.1846, 0.1819, 0.9814], ["W", "4e", 0, 0.5645, 0.25], ["W", "8f", 0.1648, 0.3074, 0.344], ["Te", "8f", 0.08, 0.3584, 0.037], ["Te", "8f", 0.2293, 0.3687, 0.6455], ["O", "8f", 0.0296, 0.3053, 0.1482], ["O", "8f", 0.0329, 0.2726, 0.6518], ["O", "8f", 0.0463, 0.4968, 0.8893], ["O", "8f", 0.0828, 0.1156, 0.9465], ["O", "8f", 0.1248, 0.1861, 0.2304], ["O", "8f", 0.1473, 0.4392, 0.8369], ["O", "8f", 0.1499, 0.2374, 0.5163], ["O", "8f", 0.2075, 0.367, 0.1743], ["O", "8f", 0.2091, 0.0567, 0.336], ["O", "8f", 0.2278, 0.4119, 0.4474]], "relaxed_in": "r²SCAN", "starting_structure": "a measured one from the Crystallography Open Database"}, "ground_state": {"method": "r²SCAN", "program": "our DFT code", "energy_above_hull_meV_per_atom": 10, "magnetic_order": "none"}, "notes_on_the_results": {"notes": ["VASP then ran DD-RSH-CAM on six of the defect's structures and on the perfect cell, with the atoms held. Those are the states that were stable in r²SCAN or might become so, and the hybrid hasn't tested any other charge. The valence-band top is the perfect cell's highest level, moved by r²SCAN's step from its k-point to the true top, and the gap of 5.0 eV is DD-RSH-CAM's by our DFT code. These values leave out spin–orbit coupling, which narrows the ground state's gap by 0.11 eV. DD-RSH-CAM's share of exact exchange falls from 100% at short range to 21% at long range, which is the inverse of the crystal's electronic permittivity, and is half way between at 0.4 Å. Where a band edge is made of d levels whose shell isn't full, DD-RSH-CAM's gap can be far too wide: by 1 to 3 eV in the monoxides from MnO to NiO (Liu et al., 2020, J. Phys.: Condens. Matter 32, 015502). In our tests it is 0.7 eV too wide in TiO₂, whose shell is empty, and in LiCoO₂, whose cobalt has no moment, it is 6.5 eV where HSE06 gives 4.2.", "As the Fermi level rises through the gap, the defect's charge seems to go from +1 to −2, then −6. (+1/−2) isn't settled: at a charge of 0, a further hole may well be held like the one before it, but this method can't show by how much. The charge of +1 may not be stable at all, since the state at a charge of −1 may lie lower. (−2/−6) isn't settled: at a charge of −3, its hole might trap itself in so polar a crystal, and no distortion that would trap it was calculated. The charge of −2 may not be stable at all, since the state at a charge of −3 may lie lower.", "Counting from the valence-band top, the study from r²SCAN's energies, in HSE06's gap of 3.9 eV, has (+1/−2) unsettled at 0.55 eV; (−2/−6) unsettled at 1.76 eV. Not all of that study's levels are settled.", "At a charge of −6, one Ag atom nearby moves 1.5 Å towards the site, and then has 4 O at 2.22 to 2.58 Å, while 2 other Ag atoms move 0.8 to 1.2 Å towards the site. At a charge of −2, with two unpaired electrons and 96% of the atoms' spin on two O, one O atom nearby moves 2.2 Å, into the empty site, and then has 1 O at 1.23 Å. At a charge of +1, with one unpaired electron and 91% of the atoms' spin on three O, one O atom nearby moves 2.1 Å, into the empty site, and then has 2 O at 1.37 Å, and 5 atoms have between them formed 3 O–O bonds of 1.36 to 1.46 Å.", "At a charge of −2, DD-RSH-CAM leaves a force of 2.4 eV/Å, net of any in the perfect cell, on an atom, so that state might gain up to some tenths of an eV by relaxing.", "At a charge of −4 at least one starting structure didn't settle, or rearranged the whole cell, and is left out. It didn't settle on every site, so a lower one may have been missed. At a charge of −4 or above, the vacancy's holes can bond the anions around it in many ways. So further starting structures brought those anions together, or moved one towards the empty site. The most promising new structures, if any, were also relaxed in r²SCAN, and count where it finds them clearly lower. A still lower one isn't ruled out. At a charge of −6 the correction for the cell's size is 2.5 eV. It takes the charge as a point, and hasn't been tested here at so high a charge, so what rests on that state is less sure than usual.", "These further numbers aren't settled. By DD-RSH-CAM's own states, at +1, −2, −4, −5 and −6, (+1/−2) lies 1.37 eV above the valence-band top, and (−2/−6) lies 2.18 eV below the conduction-band bottom.", "The study in r²SCAN has these doubts, which the hybrid hasn't tested. With the Fermi level at the valence-band top, Te on W's site and a distant vacancy of Te together cost 1.7 eV less, so there this vacancy may turn into such a pair.", "The remaining notes are on the crystal's structure and ground state.", "The ground state's band edges weren't searched for again with spin–orbit coupling, so its gap with that may be too wide."], "on_the_method": {"known_error": "This sort of defect wasn't checked systematically, but donors' levels deeper than 0.1 eV were 0.4 eV from measured ones on average, and anion vacancies' 0.2 eV."}}, "run_times": {"this_property": ["Our DFT code, r²SCAN DFPT permittivity and Born charges with their ground state (66 atoms, 25 k-points, further k-points of its own for the field's response): 2.0 min on 16 vCPUs (AMD EPYC).", "Our DFT code, RPA@r²SCAN dielectric matrix at one q-point with its ground state (66 atoms, 3 k-points, 3,990 empty bands, 100 eV screening cutoff): 17 min on 16 vCPUs (Intel Xeon).", "Our DFT code, DD-RSH-CAM single point (66 atoms, 6 k-points): 11 min on 32 vCPUs (Intel Xeon).", "Our DFT code, DD-RSH-CAM's screened stand-in single point with band energies (66 atoms, 6 k-points, bands at 5 k-points): 14 min on 32 vCPUs (Intel Xeon).", "Our DFT code, r²SCAN single point (66 atoms, 15 k-points): 19 s on 16 vCPUs (AMD EPYC).", "Our DFT code, HSE06 single point with band energies (66 atoms, 6 k-points, bands at 5 k-points): 8.6 min on 32 vCPUs (AMD EPYC).", "Our DFT code, r²SCAN single point with band energies (66 atoms, 25 k-points, bands at 4 k-points): 22 s on 16 vCPUs (AMD EPYC).", "Our DFT code, r²SCAN DFPT Γ-point phonons, permittivity and Born charges with their ground state (66 atoms, 25 k-points, further k-points of its own for the field's response): 34 min on 16 vCPUs (AMD EPYC).", "pydefect, finite-size charge corrections, 93 runs: 2 to 8 s each on 4 vCPUs, summing to 4.4 min.", "Its runs, timed or not, include those on the perfect crystal, and the semilocal search for the defect's structures."]}}